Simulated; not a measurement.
{"formula": "Ta5Cu", "space_group": "C2/m", "property": "plasma frequency and Fermi velocity", "method": {"name": "r²SCAN", "program": "The DFT code and BoltzTraP2 26.3.1", "known_error": "In our tests on 28 metals, its plasma frequencies missed the measured ones by 13% in the median and were mostly too high, most of all in the magnets Fe and FeSn, at 1.7 and 2.6 times the measured."}, "notes": ["BoltzTraP2 interpolated the bands from 1513 irreducible k-points. The sums over the Fermi surface are at 300 K, without spin–orbit coupling. The plasma frequency is Drude's, unscreened. All electrons are taken to have one mean free path λ, which isn't calculated. Correlations that make electrons heavier are left out."], "structure": {"cell": {"a": 10.248, "b": 3.403, "c": 6.19, "beta": 108.04}, "sites": [["Ta", "2a", 0, 0, 0], ["Ta", "4i", 0.3361, 0, 0.1721], ["Ta", "4i", 0.3386, 0, 0.6666], ["Cu", "2c", 0, 0, 0.5]], "relaxed_in": "r²SCAN", "starting_structure": "a calculated one from the Alexandria database"}, "values": {"plasma_frequency_eV": 4.7, "rms_fermi_velocity_1e5_m_per_s": 4.29, "resistivity_times_mean_free_path_1e-16_ohm_m2": 10.2, "lowest_plasma_frequency_eV": 3.44, "highest_plasma_frequency_eV": 5.78, "resistivity_times_mean_free_path_along_best_axis_1e-16_ohm_m2": 6.61, "resistivity_times_mean_free_path_along_worst_axis_1e-16_ohm_m2": 18.2}, "ground_state": {"method": "r²SCAN", "program": "dft", "energy_above_hull_meV_per_atom": 79, "magnetic_order": "none"}, "notes_on_the_results": {"notes": ["The plasma frequency is 5.78 eV along b, 4.59 along c and 3.44 normal to the bc plane, with a root mean square of 4.70. On their own k-mesh, these sums have 0.79 states per eV and atom at the Fermi level.", "The resistivity times λ is 6.61 × 10⁻¹⁶ Ω m² along b, 11.4 along c and 18.2 normal to the bc plane, with a harmonic mean of 10.2."]}, "run_times": {"this_property": ["r²SCAN single point with band energies, 5 runs (6 atoms, 525 k-points): from 9 s (bands at 221 k-points) to 16 s (bands at 1,513 k-points) on 16 vCPUs (AMD EPYC), summing to 61 s.", "BoltzTraP2, band interpolation and Boltzmann transport, 3 runs (6 atoms, 6 bands): from 5 s (221 irreducible k-points) to 15 s (1,513 irreducible k-points) on 4 vCPUs (AMD EPYC), summing to 25 s.", "Together these used 18 vCPU-minutes."]}}